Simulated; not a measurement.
{"formula": "CuGaSeS", "space_group": "Cc", "property": "Seebeck coefficient against doping and temperature", "of": {"carriers": "holes"}, "method": {"name": "Boltzmann equation at a constant relaxation time, on r²SCAN's bands with spin–orbit coupling", "program": "The DFT code and BoltzTraP2 26.3.1", "known_error": "In our tests on 18 doped crystals with gaps under 1 eV in r²SCAN, it missed 76 measured coefficients by 24 μV/K in the median, and nine in ten by under 100."}, "notes": ["BoltzTraP2 interpolated the bands from 398 k-points that symmetry leaves distinct, and misses further points near the edges by about 2 meV.", "Each mass is that of one parabolic band with as many holes and the same conductivity or Seebeck coefficient. Those are of the holes alone, and count the undoped crystal's own among them.", "The values without an axis are for grains of all orientations side by side. In so low a symmetry the axes are the conductivity's principal ones, which are found anew at each doping and temperature.", "While one sign of carrier conducts, the coefficient depends on how the relaxation time changes with energy, and not on its length. The second set of values has scattering in proportion to the density of states, which in doped crystals missed measurements by more, nearly always falling short, and sometimes had the wrong sign.", "Doping only moves the Fermi level in the static crystal's bands, which is crude at 10²¹ per cm³. Phonon drag and polarons are left out, and whether the crystal can be so doped or so heated isn't calculated.", "The remaining notes are on the crystal's structure and ground state.", "r²SCAN puts Cu's and Ag's filled d levels too high, so such a compound's gap is typically 0.6 to 1.1 eV too narrow, and can close."], "caution": "Some of these results are doubtful; see the notes after them.", "values": {"net_doping_per_cm3": [1e+18, 1e+19, 1e+20, 1e+21], "seebeck_coefficient_microvolt_per_K": {"300 K": [475, 284, 136, 72], "600 K": [629, 433, 254, 127], "900 K": [596, 521, 331, 168]}, "seebeck_coefficient_with_scattering_by_density_of_states_microvolt_per_K": {"300 K": [380, 192, 54, 21], "600 K": [504, 310, 133, 39], "900 K": [-331, 357, 203, 66]}, "seebeck_coefficient_by_axis_microvolt_per_K": {"best conducting": {"300 K": [460, 270, 118, 59], "600 K": [599, 403, 224, 110], "900 K": [604, 492, 303, 152]}, "second": {"300 K": [506, 314, 158, 74], "600 K": [655, 459, 274, 131], "900 K": [600, 535, 343, 171]}, "third": {"300 K": [499, 311, 175, 89], "600 K": [686, 490, 307, 150], "900 K": [577, 565, 372, 190]}}, "conductivity_over_relaxation_time_1e18_per_ohm_m_s": {"300 K": [0.044, 0.42, 3.5, 26], "600 K": [0.032, 0.32, 3.0, 25], "900 K": [0.029, 0.26, 2.6, 22]}, "conductivity_over_relaxation_time_by_axis_1e18_per_ohm_m_s": {"best conducting": {"300 K": [0.087, 0.83, 6.3, 33], "600 K": [0.054, 0.53, 4.7, 31], "900 K": [0.041, 0.38, 3.6, 27]}, "second": {"300 K": [0.028, 0.28, 2.7, 26], "600 K": [0.026, 0.26, 2.6, 24], "900 K": [0.026, 0.24, 2.3, 21]}, "third": {"300 K": [0.016, 0.15, 1.5, 20], "600 K": [0.017, 0.17, 1.7, 20], "900 K": [0.02, 0.18, 1.8, 18]}}, "undoped_seebeck_coefficient_microvolt_per_K": {"600 K": -522, "900 K": -354}, "undoped_seebeck_coefficient_with_scattering_by_density_of_states_microvolt_per_K": {"600 K": -753, "900 K": -493}, "undoped_seebeck_coefficient_by_axis_microvolt_per_K": {"best conducting": {"600 K": -379, "900 K": -290}, "second": {"600 K": -563, "900 K": -412}, "third": {"600 K": -653, "900 K": -367}}, "undoped_conductivity_over_relaxation_time_1e18_per_ohm_m_s": {"600 K": 0.00061, "900 K": 0.023}, "undoped_conductivity_over_relaxation_time_by_axis_1e18_per_ohm_m_s": {"best conducting": {"600 K": 0.00068, "900 K": 0.025}, "second": {"600 K": 0.00058, "900 K": 0.022}, "third": {"600 K": 0.00057, "900 K": 0.022}}, "undoped_carriers_of_each_sign_per_cm3": {"600 K": 3000000000000000.0, "900 K": 1.3e+17}, "fermi_level_below_the_valence_band_top_eV": {"300 K": [-0.07, -0.01, 0.07, 0.23], "600 K": [-0.23, -0.11, 0.02, 0.2], "900 K": [-0.42, -0.24, -0.05, 0.16]}, "conductivity_mass_in_electron_masses": {"300 K": [0.65, 0.67, 0.8, 1.1], "600 K": [0.87, 0.88, 0.93, 1.1], "900 K": [1.1, 1.1, 1.1, 1.3]}, "seebeck_mass_in_electron_masses": {"300 K": [0.87, 0.9, 1.2, 2.5], "600 K": [1.4, 1.5, 1.6, 2.4], "900 K": [1.9, 1.9, 2.0, 2.4]}, "highest_power_factor_over_relaxation_time_1e10_W_per_m_K2_s": {"300 K": 14, "600 K": 40, "900 K": 63}, "doping_at_that_power_factor_per_cm3": {"300 K": 1e+21, "600 K": 1e+21, "900 K": 1e+21}, "seebeck_coefficient_at_that_power_factor_microvolt_per_K": {"300 K": 72, "600 K": 127, "900 K": 168}, "with_a_coefficient_of_at_least_100_microvolt_per_K": {"highest_power_factor_over_relaxation_time_1e10_W_per_m_K2_s": {"300 K": 8.9}, "doping_at_that_power_factor_per_cm3": {"300 K": 3e+20}, "seebeck_coefficient_at_that_power_factor_microvolt_per_K": {"300 K": 101}}, "gap_of_these_bands_eV": 0.9}, "structure": {"cell": {"a": 7.725, "b": 7.727, "c": 6.614, "beta": 125.33}, "sites": [["Cu", "4a", 0, 0.1403, 0], ["Ga", "4a", 0.0201, 0.3806, 0.5007], ["Se", "4a", 0.1366, 0.1216, 0.7502], ["S", "4a", 0.139, 0.3764, 0.2509]], "relaxed_in": "r²SCAN", "starting_structure": "a calculated one from the Open Quantum Materials Database"}, "ground_state": {"method": "r²SCAN", "program": "dft", "energy_above_hull_meV_per_atom": 5, "magnetic_order": "none"}, "notes_on_the_results": {"notes": ["The undoped crystal's own electrons and holes change the coefficient by 10 μV/K or more up to 10¹⁸ per cm³ at 900 K, and the second set's often at heavier doping and lower temperature too. Those values hang on the gap, and on giving electrons and holes the same relaxation time. r²SCAN usually makes a gap too narrow. HSE06 gives these bands a gap of 1.72 eV.", "The bands have a gap of 0.90 eV, against a gap of 0.90 eV without spin–orbit coupling.", "Within 0.3 eV of their top, the valence bands have maxima at Γ (one valley), at Γ (one valley, 0.14 eV lower) and at Γ (one valley, in one spin–orbit branch, 0.19 eV lower). Where the coupling parts the spins, a valley that is named for a point may lie beside it.", "The undoped values hang on the gap, and the coefficient above all on the assumption that electrons and holes have the same relaxation time. At 600 K they hold only for a perfect crystal, since a real one's defects can outnumber so few carriers. At 300 K the gap is too wide for the sums to give them.", "The highest power factor is sought among the dopings of 10¹⁷ to 10²¹ per cm³ that give the coefficient the carriers' own sign, and leave the Fermi level within 0.5 eV of the gap. At 300, 600 and 900 K it is still rising at one of those limits. At 300 K its coefficient is under 100 μV/K in size, so the carriers' own conduction of heat would leave a poor thermoelectric."]}, "run_times": {"this_property": ["r²SCAN+SOC single point with band energies, 4 runs (8 atoms, 128 k-points): from 22 s (bands at 29 k-points) to 45 s (bands at 72 k-points) on 16 vCPUs (AMD EPYC), summing to 2.5 min.", "BoltzTraP2, band interpolation and Boltzmann transport (8 atoms, 12 bands, 398 irreducible k-points): 28 s on 4 vCPUs (AMD EPYC).", "BoltzTraP2, band interpolation and search for valleys (8 atoms, 12 bands, 398 irreducible k-points): 22 s on 4 vCPUs (AMD EPYC).", "Together these used 44 vCPU-minutes."]}}